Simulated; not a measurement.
{"formula": "CsSrVI6", "space_group": "C2", "property": "electric field gradients and quadrupole couplings", "method": {"name": "r²SCAN+U+rVV10 (U = 1 eV on V)", "program": "dft", "known_error": "In our tests on 74 crystals, none a known magnet or with a U, 83 quadrupole couplings lay typically 10% from the measured ones, but small ones can be far off, and in four salts with nearly degenerate d orbitals Fe's Mössbauer splittings were mostly 1.6 to 3 times too large."}, "notes": ["The gradients are for atoms at rest. Vzz is the tensor's principal value of largest size. A coupling is the size of eQVzz/h, for the isotope's tabulated quadrupole moment Q (Stone, IAEA, INDC(NDS)-0833, 2021). A site's number counts its element's sites in the structure's order.", "Spin–orbit coupling is left out, which can move the gradients at and beside I. In our tests it moved some heavy elements' by next to nothing, and Bi's in Bi₂Se₃ by over half.", "The gradients are those of the magnetic state, whose order, uneven filling of the orbitals or slight distortion can give a site a gradient or an asymmetry that the structure's symmetry forbids. Where it makes a site's atoms differ, the largest is given. An NQR line leaves out the hyperfine field of that order, which would split it.", "The remaining notes are on the crystal's structure and ground state.", "In our tests on five chlorides and bromides, the gap in r²SCAN with a U was up to 1.5 eV too narrow.", "With spin–orbit coupling a gap in r²SCAN+U+rVV10 is usually too narrow, so it needn't be nearer the real one than the gap without.", "r²SCAN+U+rVV10 can choose the wrong magnetic order, or give one to a crystal that really has none.", "With a U, an order of the d orbitals can distort a crystal far more than it really does."], "caution": "The crystal's structure or ground state is in some doubt; see the notes after the results.", "structure": {"cell": {"a": 7.775, "b": 13.982, "c": 8.02, "beta": 90.87}, "sites": [["Cs", "2a", 0, 0, 0], ["Sr", "2b", 0, 0.3395, 0.5], ["V", "2b", 0, 0.6675, 0.5], ["I", "4c", 0.1232, 0.524, 0.2872], ["I", "4c", 0.1455, 0.8042, 0.2893], ["I", "4c", 0.2039, 0.1734, 0.2986]], "relaxed_in": "r²SCAN+U+rVV10 (U = 1 eV on V)", "starting_structure": "a calculated one from the Alexandria database"}, "values": {"sites": {"Cs": {"Vzz_1e21_V_per_m2": -2.84, "asymmetry": 0.42, "isotope": "133Cs", "quadrupole_coupling_size_MHz": 0.235, "highest_NQR_line_MHz": 0.049}, "Sr": {"Vzz_1e21_V_per_m2": 2.18, "asymmetry": 0.52, "isotope": "87Sr", "quadrupole_coupling_size_MHz": 16.0, "highest_NQR_line_MHz": 2.61}, "V": {"Vzz_1e21_V_per_m2": 6.95, "asymmetry": 0.08, "isotope": "51V", "quadrupole_coupling_size_MHz": 8.74, "highest_NQR_line_MHz": 1.87}, "I1": {"Vzz_1e21_V_per_m2": 30.9, "asymmetry": 0.4, "Vzz_axis": "towards a neighbouring V", "isotope": "127I", "quadrupole_coupling_size_MHz": 514, "highest_NQR_line_MHz": 150}, "I2": {"Vzz_1e21_V_per_m2": 30.5, "asymmetry": 0.38, "Vzz_axis": "towards a neighbouring V", "isotope": "127I", "quadrupole_coupling_size_MHz": 507, "highest_NQR_line_MHz": 148}, "I3": {"Vzz_1e21_V_per_m2": 30.6, "asymmetry": 0.34, "Vzz_axis": "towards a neighbouring V", "isotope": "127I", "quadrupole_coupling_size_MHz": 508, "highest_NQR_line_MHz": 149}}}, "ground_state": {"method": "r²SCAN+U+rVV10", "program": "dft", "energy_above_hull_meV_per_atom": 94, "magnetic_order": "ferromagnetic", "kind_of_order_is_decided_in_this_method": false}, "notes_on_the_results": {"notes": ["By Löwdin's projections, I1's p orbital along the axis of Vzz holds 1.67 electrons, and the two across it 1.85 each on average; I2's p orbital along the axis of Vzz holds 1.66 electrons, and the two across it 1.85 each on average; I3's p orbital along the axis of Vzz holds 1.66 electrons, and the two across it 1.85 each on average. These counts move charge from anions to cations, so they compare only between sites with like neighbours, and to about 0.03 electron. In our tests an imbalance of under 0.2 electron followed the gradient poorly.", "The remaining notes are on the crystal's structure and ground state.", "The crystal's relaxation began in space group P312 with 9 atoms in the primitive cell, and didn't keep that symmetry.", "The magnetic order is undecided, since the lowest states are too close to rank with confidence. The spins lie 7.8 Å or more apart and hardly couple, so they would be paramagnetic at all but the lowest temperatures.", "The gap depends on the order: in r²SCAN+U+rVV10 and on the same k-points, another state, with opposed spins and no net moment, has a gap that is 0.10 eV wider.", "The electrons with a U may settle in several states, and this is the lowest that a search found in this cell."]}, "run_times": {"this_property": ["r²SCAN+U+rVV10 single point with electric field gradients (9 atoms, 144 k-points, spin-polarised): 1.7 min on 16 vCPUs (Intel Xeon).", "r²SCAN+U+rVV10 single point (9 atoms, 144 k-points, spin-polarised): 1.9 min on 16 vCPUs (Intel Xeon).", "Together these used 57 vCPU-minutes."]}}